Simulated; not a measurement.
{"formula": "Lu2Ti2O7", "space_group": "Fd-3m", "property": "surface energy and band edges", "of": {"face": "(1 1 0)", "termination": "half a plane of LuTi, with 2 O at 0.30 Å beneath it as cut"}, "method": {"name": "r²SCAN on a slab, with HSE06 for the band edges that are marked so", "program": "dft", "known_error": "In our tests on ten faces, ionisation energies were on average 0.4 eV off in HSE06 and 0.8 in r²SCAN, and up to 1.1 and 1.7 too low (MgO), and seven faces' affinities 0.3 and 0.4 eV off on average, and up to 0.9 and 1.2; the surface energy is untested."}, "notes": ["The band edges are the crystal's own, and leave out the face's states in the gap.", "The cut leaves half of one plane on each side, and a face that ends in a whole plane can have very different values.", "The cut breaks 22.6 Lu–O (2.16 to 2.44 Å) and 8.5 Ti–O (1.95 Å) bonds per nm², for the two new faces together.", "The slab is bare and stoichiometric. A learned potential (PET-OMat) chose its cut and starting positions, from which r²SCAN relaxed it, with its middle held. A reconstruction may have been missed.", "The remaining notes are on the crystal's structure and ground state.", "A real form can lie above another if it is made at high pressure or temperature. DFT can also misrank two forms, as r²SCAN puts rutile above anatase, and hcp Co above bcc.", "In a wide-gap oxide of Ti, V, Nb, Ta, Mo or W, the gap in r²SCAN is typically 0 to 15% below the measured edge of absorption, by our tests."], "caution": "Some of these results are doubtful; see the notes after them.", "structure": {"origin_choice": 2, "cell": {"a": 9.999}, "sites": [["Lu", "16c", 0, 0, 0], ["Ti", "16d", 0.5, 0.5, 0.5], ["O", "8a", 0.125, 0.125, 0.125], ["O", "48f", 0.4179, 0.125, 0.125]], "relaxed_in": "r²SCAN", "starting_structure": "a calculated one from the Materials Project", "slab": {"atoms": 110, "thickness_A": 17.7, "surface_cell": {"a": 7.07, "b": 10.0, "gamma": 90.0}}}, "values": {"surface_energy_J_per_m2": 1.07, "ionisation_energy_eV": 6.34, "electron_affinity_eV": 3.27, "ionisation_energy_hse06_eV": 7.09, "electron_affinity_hse06_eV": 2.76, "gap_at_face_eV": 2.91, "filled_surface_states_above_valence_top_eV": 0.17, "tensile_surface_stress_averaged_over_directions_N_per_m": 2.0, "outer_atoms_move_out_from_slab_middle_A": {"Ti": -0.12, "Lu": -0.15}}, "ground_state": {"method": "r²SCAN", "program": "dft", "energy_above_hull_meV_per_atom": 19, "magnetic_order": "none"}, "notes_on_the_results": {"notes": ["Relaxing forms new Ti–O bonds of 2.08 Å in place of severed ones.", "It moves O atoms by up to 2.6 Å, so the values are of a face that has rearranged, and may no longer end as it was cut.", "The surface energy isn't converged with thickness: a thinner slab gives 1.34 J/m².", "The gap at the face isn't converged with thickness: a thinner slab's is at most 2.58 eV.", "The surface stress isn't converged with thickness: a thinner slab gives 2.4 N/m.", "Another cut of this face, which the learned potential puts about as low or lower, wasn't calculated to the end or failed a check.", "The remaining notes are on the crystal's structure and ground state.", "The crystal lies 19 meV per atom above another structure of this formula, one built by analogy with a form of Tb₂Ti₂O₇, in space group P2_1."]}, "run_times": {"this_property": ["The learned potential PET-OMat, first guess at the structure, which DFT may not use (22 atoms): 11 s on 4 vCPUs (AMD EPYC).", "The learned potential PET-OMat, screening and relaxations of candidate slabs, 6 runs: from 2.2 min (at most 128 atoms, 1 face) to 10 min (at most 200 atoms, 1 face) on 16 vCPUs, summing to 29 min.", "r²SCAN single point, 19 runs: from 21 s (22 atoms, 99 k-points) to 19 min (176 atoms, 32 k-points, cell with vacuum) on 16 vCPUs, summing to 71 min.", "r²SCAN single point, 6 runs: from 9 s (22 atoms, 45 k-points) to 66 s (66 atoms, 4 k-points, cell with vacuum) on 4 vCPUs, summing to 2.7 min.", "r²SCAN relaxation in a fixed cell, 4 runs (cell with vacuum): from 47 s (66 atoms, 9 k-points, 9 steps) to 5.5 min (110 atoms, 6 k-points, 11 steps) on 16 vCPUs, summing to 9.6 min.", "r²SCAN single point with band energies, 2 runs (110 atoms, 9 k-points, cell with vacuum): 2.0 min (bands at 14 k-points) and 2.3 min (bands at 16 k-points) on 16 vCPUs (AMD EPYC).", "r²SCAN single point with band energies (22 atoms, 3×3×3 k-mesh, bands at 1 k-point): 5 s on 4 vCPUs (AMD EPYC).", "HSE06 single point with band energies (22 atoms, 3×3×3 k-mesh, bands at 2 k-points): 13 s on 16 vCPUs (AMD EPYC 9R45).", "HSE06 single point, 2 runs (66 atoms, 4 k-points, cell with vacuum): 23 to 53 min each on 16 vCPUs (AMD EPYC).", "Together these used 51 vCPU-hours.", "These runs were for 7 cuts of its faces together."]}}